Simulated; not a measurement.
{"film": "amorphous In–Ga–Zn oxide (In:Ga:Zn = 2:1:1)", "defect": "one or two trapped holes", "series": "Trapped holes in amorphous In–Ga–Zn oxide (In:Ga:Zn = 2:1:1), from site to site", "method": "Plane-wave PAW DFT in our DFT code, at the one k-point (¼, ¼, ¼) and at the film's own fixed lattice. r²SCAN found the structures, with the middle of a smooth cutoff at 330 eV in the searches and then at 540 eV. HSE06, DD-PBE0 and HISS are single points at those structures, at 510 eV. DD-PBE0 has 1/ε∞ = 0.267 of exact exchange, by the film's calculated ε∞, and HISS is a double range-separated hybrid. An even number of electrons was relaxed without spin, and then tested for a lower magnetic state in r²SCAN, but not in the hybrids. \"HSE06, relaxed\" is no single point, but has each structure converged again in HSE06. At each charge DFT relaxed starting structures about the site. Where a first round of those gave a form of the wanted sort, with an even number of electrons, a learned potential proposed more. The lowest form of that sort was taken, which needn't be the lowest in the cell. Where hops were searched, it then settled, step by step, into any lower minimum that it reaches with its charge kept, either over less than 0.2 eV or, if that minimum is no hop away, by a way no higher than its lowest hop. The film wasn't annealed about it. No atom comes or goes, and charge 0 is the perfect film. At +2 two O are bonded, as a peroxide. The first starts lay within about 3.5 Å of the chosen O, and were followed wherever they relaxed to. At +1 one hole is trapped, within 4.2 Å of the chosen O, and may lie on other atoms. A single hole counts as trapped if two atoms have at least 0.45 of its spin in r²SCAN, by Hirshfeld's moments. r²SCAN tends to spread a hole, and to distort the film too little about it. It may find none where a hybrid would, and the hybrids' single points may bind one too weakly. That, or a missed form, would make the correlation energy U too low. So a hole was also relaxed in HSE06 directly, with the metals pushed back from one O near the defect, and the spin set there. It began from r²SCAN's lowest minimum, or from the form with no hole, and r²SCAN's starts may include its result. In \"HSE06, relaxed\", levels and comparisons between sites take the lower of the two forms, unless that hole went over 4.2 Å away. Where it's over 0.1 eV the lower, those comparisons leave out the other methods' values that involve this charge, as a film's means always do. They leave out those values in every method where HSE06's hole didn't stay at the defect, and r²SCAN's lies over 0.2 eV above one that spread or went elsewhere. A formation energy has the Fermi level at the same method's conduction edge and has Kumagai and Oba's correction for a charge's images. A level (q/q′) is the Fermi level at which those charges' lowest forms tie. Unless they say otherwise, levels are counted from the same method's conduction edge in the perfect cell, with its atoms at rest, so a positive one is in the band. The valence edge is that cell's highest filled level, and a level under it means that the holes would rather be in the band. Two charges' forms may lie at different places, and what is calculated from both then includes the energy of that move. The edges are from a 2×2×2 mesh through Γ. Electrons that spread over more than a quarter of the atoms are the band's, and give no value. Atoms' charges and spins, lengths and harmonic wavenumbers are r²SCAN's, the last with all but the defect's own atoms held. A free energy adds the ideal gases, those atoms' modes and an O₂'s spin states, less the chosen O's three modes for each O of the film that those atoms include or replace, and no other change in the film's vibrations or edges. To see whether the glass itself had relaxed, each of r²SCAN's forms was undone and relaxed, which can miss a gain. A form one hop away wasn't, and may include one. It's the end of a hop that was recorded, and others may end lower. In, Ga and Zn count as bonded to O, F or N within 2.65, 2.35 and 2.5 Å, and to Cl within 0.35 more. Two anions are bonded within 2.1 Å, or 2.3 with Cl. A metal's count of O leaves out an added O₂. Its bond to O is broken or made if it passes that length by 0.15 Å on both sides. Coordinates are in Å from the middle of the defect's anions, or from the O that has most of a lone hole, as are a form's distances to the chosen site and to other forms. The film's change leaves out any atom that is added or taken out, with its bonds.", "film's_making": "The film is modelled by 8 cubic, periodic and stoichiometric cells of 171 atoms, with no surface and no hydrogen of their own. A learned potential cooled each from a melt, at 10 K/ps from 1,900 to 700 K, at no pressure. r²SCAN relaxed the cells to zero pressure, though a cube keeps a shear stress of about 1 GPa, and aged them: it put a vacancy (neutral, and +2) or a proton at each O, or a hydride beside each metal atom, relaxed, undid that and relaxed again, and kept any form that was over 0.04 eV lower with no O–O or metal–metal bond. A wider search can still find lower ones. A sputtered or ALD film isn't made so, and its structure may differ.", "known_errors": "At 30 sites of ten such defects in three compositions, r²SCAN's search was repeated with up to twice the starts and other random shakes. Of their 55 forms, 51 kept their energy within 0.05 eV. The other four differed by 0.3 to 0.5 eV (20 to 35% of r²SCAN's mean gap), two each way, so a search can miss a lower form. In cells four times as large, relaxed again in r²SCAN at the lower cutoff and with no new search, 55 formation energies moved by 0.13 eV, and 39 levels by 0.12 (root mean squares; both about 9% of that gap). Those of charged added O, of two holes and of two trapped electrons moved by up to 0.5. One lone hole spread further there. At the same structures, 16 r²SCAN levels differed in VASP by 0.04 eV, and 47 formation energies by 0.08 (root mean squares; 3 and 6% of that gap). From each method's conduction edge, 27 two-electron levels of added O, and of N, F or Cl in an O's place, lay on average 0.60 eV higher in r²SCAN than in the RPA with G₀W₀'s edge, and 0.42 higher in HSE06 (20 and 14% of G₀W₀'s gap). DD-PBE0's and HISS's differed from the RPA's by 2 and 4% of it (root mean squares).", "lab_check": "No energy or level of this defect in an amorphous film was compared with a measurement, so those and their trends with composition are unchecked. We found no sound measured energy of a peroxide of In, Ga or Zn. In crystals, the enthalpies of making Li₂O₂, SrO₂ and BaO₂ from their metals' oxides and O₂ were compared with measured ones, at 298 K and with r²SCAN's harmonic modes. HSE06's were too high by 0.29 eV for each added O (a root mean square; 49% of their size), which misses our bar of 0.2 eV, DD-PBE0's by 49%, HISS's by 41% and r²SCAN's by 27%. HSE06's changes between metals were off by 17% of the measured changes, within our bar of 50%. In crystalline β-Ga₂O₃ a spin resonance is put down to a hole that traps itself on one O, though that is disputed. r²SCAN's search found none there, which is a miss. HSE06's direct relaxation was added after that, and so doesn't count, but traps one, with its level 0.14 eV (3% of the gap) over the valence edge. HSE06's gap of amorphous InGaZnO₄ is 21% under measured ones, and DD-PBE0's and HISS's are 8 to 9% over.", "cell": {"atoms": "In36 Ga18 Zn18 O99", "side_Å": 13.01, "film's_density_g/cm³": 6.1}, "site": "cell 2, site 144, an O that was chosen for having the largest share of its cell's highest filled level in r²SCAN", "that_O_in_the_perfect_film": {"its_metals_(and_how_many_O_each_has)": "Zn at 1.92 Å (4 O), In at 2.06 Å (4 O), In at 2.13 Å (6 O)", "Bader_charge_e": -1.25, "electron's_potential_energy_over_the_mean_at_O_eV": 0.56, "atoms_within_3.5_Å_of_it_xyz": "O 0.00 0.00 0.00; Zn -1.21 1.31 -0.70; In 1.84 -0.45 -0.80; In -1.48 -1.17 1.00; O 0.10 2.06 1.89; O -0.07 -2.07 -2.00; O -2.83 0.38 0.38; Ga 1.58 2.30 0.88; O 2.79 1.11 0.21; O 1.29 0.68 -2.65; O -0.26 -2.72 1.65; O -2.00 0.56 -2.44; O -1.17 -0.50 3.11"}, "cell's_gap_eV": {"r²SCAN": 1.25, "HSE06": 2.3, "DD-PBE0": 3.16, "HISS": 3.23, "HSE06, relaxed": 2.42}, "calculated_static_permittivity_in_the_correction": 13.8, "charges": [{"charge": "+2", "starting_structures": "47, of which 5 shared their charge with a band, or had no bond to hold it", "it_is": "a peroxide ion", "bonds": ["O–O at 1.490 Å"], "its_anions": [{"atom": "O", "its_metals_(and_how_many_O_each_has)": "Zn at 2.18 Å (4 O), In at 2.22 Å (6 O), In at 2.28 Å (6 O)", "Bader_charge_e": -0.73}, {"atom": "O", "its_metals_(and_how_many_O_each_has)": "In at 2.20 Å (5 O), In at 2.45 Å (6 O)", "Bader_charge_e": -0.68}], "from_the_chosen_site_Å": 1.92, "film's_change": {"furthest_move": "O by 1.30 Å", "move_over_0.5_Å": "2 O", "bonds_broken": "1 Ga–O and 1 Zn–O", "bonds_made": "1 Zn–O"}, "atoms_within_3.5_Å_xyz": "O -0.13 -0.37 -0.63; O 0.13 0.37 0.63; In 2.20 1.07 0.47; In -0.39 1.08 -2.29; Zn -1.80 -1.78 -0.65; In 1.54 -1.62 -1.55; In -1.71 0.19 2.24; O -2.75 -0.69 0.58; O 1.32 2.20 -1.37; O 2.86 -0.07 -1.08; O -1.93 2.20 -1.15; O -0.44 -1.26 2.97; Zn -1.24 2.96 0.66; O -0.95 -3.17 0.42; In 0.55 -2.70 1.88; O 2.15 -2.57 0.49; O 1.17 -0.01 -3.27", "its_own_atoms'_wavenumbers_cm⁻¹": [839, 476, 379, 354, 249, 147], "formation_energy_eV": {"r²SCAN": 2.43, "HSE06": 2.86, "DD-PBE0": 3.62, "HISS": 3.93, "HSE06, relaxed": 2.93}, "of_which_the_images'_correction_in_r²SCAN_eV": 0.38}, {"charge": "+1", "starting_structures": "11", "atoms_with_at_least_0.1_of_the_hole's_spin": [{"atom": "O", "its_metals_(and_how_many_O_each_has)": "Zn at 2.00 Å (4 O), In at 2.16 Å (5 O), In at 2.24 Å (6 O)", "Bader_charge_e": -0.93, "spin": 0.57}, {"atom": "O", "its_metals_(and_how_many_O_each_has)": "Zn at 2.00 Å (4 O), In at 2.13 Å (6 O), In at 2.15 Å (6 O)", "Bader_charge_e": -1.16, "spin": 0.23, "from_the_first_Å": 2.56}, {"atom": "O", "its_metals_(and_how_many_O_each_has)": "Ga at 1.84 Å (4 O), Ga at 2.04 Å (5 O), In at 2.27 Å (6 O)", "Bader_charge_e": -1.26, "spin": 0.12, "from_the_first_Å": 2.67}], "from_the_chosen_site_Å": 0.22, "film's_change": {"furthest_move": "O by 0.36 Å"}, "atoms_within_3.5_Å_xyz": "O 0.00 0.00 0.00; Zn -1.22 1.50 -0.53; In 2.06 -0.23 -0.61; In -1.59 -1.07 1.15; O -0.10 -1.82 -1.80; O -0.03 2.03 1.73; O -2.81 0.55 0.49; O 1.33 0.87 -2.48; O -1.98 0.78 -2.30; O 2.79 1.39 0.39; O -0.33 -2.58 1.78; Ga 1.55 2.61 1.00; In -0.39 -0.37 -3.33; O -2.73 -2.06 -0.44; O -1.22 -0.36 3.22", "formation_energy_eV": {"r²SCAN": 1.19, "HSE06": 1.69, "DD-PBE0": 2.08, "HISS": 2.3, "HSE06, relaxed": 1.72}, "of_which_the_images'_correction_in_r²SCAN_eV": 0.1, "the_hole_as_it_relaxed_in_HSE06_directly,_with_that_method's_lengths_and_spins": {"atoms_with_at_least_0.1_of_the_hole's_spin": [{"atom": "O", "its_metals_(and_how_many_O_each_has)": "Zn at 2.04 Å (4 O), In at 2.19 Å (5 O), In at 2.29 Å (6 O)", "spin": 0.75}, {"atom": "O", "its_metals_(and_how_many_O_each_has)": "Zn at 2.00 Å (4 O), In at 2.10 Å (6 O), In at 2.13 Å (6 O)", "spin": 0.14, "from_the_first_Å": 2.58}], "from_the_chosen_site_Å": 0.2, "from_the_other_charges'_forms_Å": {"+2": 1.7}, "film's_change": {"furthest_move": "O by 0.35 Å"}, "formation_energy_eV": {"HSE06, relaxed": 1.72}}}], "between_the_charges'_forms_in_r²SCAN_Å": {"+2 and +1": 1.7}, "levels_from_the_conduction_edge_eV": {"(+2/0)": {"r²SCAN": -1.22, "HSE06": -1.43, "DD-PBE0": -1.81, "HISS": -1.97, "HSE06, relaxed": -1.47}, "(+2/+1)": {"r²SCAN": -1.24, "HSE06": -1.17, "DD-PBE0": -1.54, "HISS": -1.64, "HSE06, relaxed": -1.22}, "(+1/0)": {"r²SCAN": -1.19, "HSE06": -1.69, "DD-PBE0": -2.08, "HISS": -2.3, "HSE06, relaxed": -1.72}}, "those_levels_over_the_valence_edge_eV": {"(+2/0)": {"r²SCAN": 0.03, "HSE06": 0.87, "DD-PBE0": 1.35, "HISS": 1.26, "HSE06, relaxed": 0.96}, "(+2/+1)": {"r²SCAN": 0.0, "HSE06": 1.13, "DD-PBE0": 1.62, "HISS": 1.6, "HSE06, relaxed": 1.21}, "(+1/0)": {"r²SCAN": 0.06, "HSE06": 0.62, "DD-PBE0": 1.07, "HISS": 0.93, "HSE06, relaxed": 0.7}}, "correlation_energy_U,_the_second_electron's_level_less_the_first's_eV": {"r²SCAN": 0.06, "HSE06": -0.51, "DD-PBE0": -0.54, "HISS": -0.66, "HSE06, relaxed": -0.5}, "note_on_the_runs": "A run of rough relaxations has up to four, with the time of all and the steps of the longest.", "run_times": ["rough r²SCAN relaxations of a search, in our DFT code, 25 runs (171 atoms): 76 to 1,599 s each on 4 vCPUs (AMD EPYC, Intel Xeon).", "relaxations with a learned potential, and not DFT (171 atoms): 6 s on one shared H100.", "r²SCAN relaxation and single point, in our DFT code, 3 runs (171 atoms): 204 to 502 s each on 8 vCPUs (AMD EPYC).", "single points in HSE06, DD-PBE0, HISS, with the search for lower states, in our DFT code, 3 runs (171 atoms): 49 to 94 s each on one H100.", "HSE06 relaxation and single point, in our DFT code, 3 runs (171 atoms): 25 to 54 s each on one H100.", "r²SCAN force constants by finite differences, in our DFT code, 2 runs (171 atoms): 396 to 397 s each on 8 vCPUs (AMD EPYC, Intel Xeon).", "rough r²SCAN relaxations of a search, in our DFT code (171 atoms): 37 s on 8 vCPUs (AMD EPYC).", "HSE06 relaxation and single point, in our DFT code (171 atoms): 21 s on one H200.", "single points in r²SCAN, HSE06, DD-PBE0, HISS, with the search for lower states, in our DFT code (171 atoms): 126 s on one H200.", "single points in HSE06, with the search for lower states, in our DFT code (171 atoms): 46 s on one H200."]}